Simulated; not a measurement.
{"formula": "Ba2Mg16Ga", "space_group": "R3m", "property": "relaxed structure and formation energy", "method": {"name": "r²SCAN", "program": "dft", "known_error": "On alloys and other crystals with few anions or none in our tests, it missed measured formation enthalpies by 0.05 eV per atom and volumes by 1.5% on average. Its competing phases and elements may have used any of our builds. Put on one zero, their energies agreed within 0.13 meV per atom in nine of ten, but about one magnetic run in fifty ended in another state."}, "notes": ["A learned potential took the relaxation's first steps, and DFT finished it. No distortion of lower symmetry was looked for, except any that an order of spins or orbitals brings, so the crystal may be unstable against one.", "The hull is built from a list of measured and predicted phases of these elements, in the same method. Most of those were relaxed by a learned potential and then loosely by DFT, which in a few left the potential's cell as it was.", "The states at the Fermi level are averaged over about 0.1 eV.", "A label such as Ba1 counts that element's sites, in the structure's order.", "The formation energy is relative to bcc Ba, hcp Mg and α-Ga.", "Our list of phases has no other structure of this formula, so none was compared."], "values": {"formation_energy_eV_per_atom": -0.078, "energy_above_hull_meV_per_atom": 28, "cohesive_energy_eV_per_atom": 1.88, "band_gap_eV": 0.0, "states_at_fermi_level_per_eV_per_atom": 0.45, "unenhanced_sommerfeld_coefficient_mJ_per_K2_per_mol_of_atoms": 1.07, "density_g_per_cm3": 2.46, "volume_Å3_per_atom": 26.06, "magnetic_order": "none", "dimensions_of_bonding": 3, "is_polar": true, "nearest_neighbours_Å": {"Mg–Ga": 2.9, "Mg–Mg": 3.02, "Ba–Ga": 3.55, "Ba–Mg": 3.75}, "neighbours": {"Ba1": "1 Ga at 3.55 Å and 18 Mg at 3.75 to 4.12 Å", "Ba2": "19 Mg at 3.75 to 4.10 Å", "Mg1": "1 Ga at 2.90 Å, 12 Mg (3 at 3.33, 6 at 3.34 and 3 at 3.36 Å) and 1 Ba at 3.88 Å", "Mg2": "9 Mg at 3.06 to 3.36 Å and 3 Ba (2 at 3.88 and 1 at 4.10 Å) [distorted icosahedron]", "Mg3": "8 Mg at 3.02 to 3.25 Å, 1 Ga at 3.23 Å and 3 Ba (1 at 3.85, 1 at 3.88 and 1 at 4.12 Å) [distorted icosahedron]", "Mg4": "9 Mg at 3.02 to 3.33 Å, 1 Ga at 3.16 Å and 2 Ba at 3.96 and 4.03 Å [icosahedron]", "Mg5": "9 Mg at 3.02 to 3.34 Å, 1 Ga at 3.46 Å and 2 Ba at 3.75 Å [distorted icosahedron]", "Ga": "13 Mg at 2.90 to 3.46 Å and 1 Ba at 3.55 Å"}, "lowest_mixture_of_other_formulas": [{"formula": "Ba2Mg17", "space_group": "R-3m", "share_of_atoms": 0.6, "formation_energy_eV_per_atom": -0.068, "structure_is_from": "the Materials Project"}, {"formula": "BaMg5Ga2", "space_group": "Immm", "share_of_atoms": 0.21, "formation_energy_eV_per_atom": -0.261, "structure_is_from": "OQMD"}, {"formula": "BaMg11", "space_group": "I4_1/amd", "share_of_atoms": 0.19, "formation_energy_eV_per_atom": -0.057, "structure_is_from": "Alexandria"}], "energy_above_that_mixture_meV_per_atom": 28}, "structure": {"cell": {"a": 10.536, "c": 15.448}, "sites": [["Ba", "3a", 0, 0, 0], ["Ba", "3a", 0, 0, 0.3315], ["Mg", "3a", 0, 0, 0.5825], ["Mg", "9b", 0.1675, 0.8325, 0.1551], ["Mg", "9b", 0.1652, 0.8348, 0.8447], ["Mg", "9b", 0.1686, 0.8314, 0.5001], ["Mg", "18c", 0.0001, 0.2918, 0.6668], ["Ga", "3a", 0, 0, 0.77]], "relaxed_in": "r²SCAN", "before_relaxation": {"source": "a calculated one from the Alexandria database", "space_group": "R3m", "cell": {"a": 10.558, "c": 15.439}, "sites": [["Ba", "3a", 0, 0, 0], ["Ba", "3a", 0, 0, 0.3314], ["Mg", "3a", 0, 0, 0.5802], ["Mg", "9b", 0.1666, 0.8334, 0.1535], ["Mg", "9b", 0.1671, 0.8329, 0.8452], ["Mg", "9b", 0.1677, 0.8323, 0.4999], ["Mg", "18c", 0, 0.2936, 0.6665], ["Ga", "3a", 0, 0, 0.7694]]}}, "notes_on_the_results": {"notes": ["The relaxed crystal is itself among the listed phases, one from Alexandria.", "No moments survive from a start with parallel spins."]}, "run_times": {"relaxation_and_ground_state": ["The learned potential PET-MAD, first guess at the structure, which DFT may not use (19 atoms): 12 s on 4 vCPUs (AMD EPYC).", "r²SCAN single point, 2 runs (19 atoms): 19 s (80 k-points, light settings) and 39 s (3×3×3 k-mesh, spin-polarised) on 4 vCPUs (AMD EPYC).", "r²SCAN single point, 2 runs (19 atoms): 13 s (200 k-points) and 15 s (80 k-points, spin-polarised, light settings) on 16 vCPUs (AMD EPYC).", "r²SCAN relaxation (19 atoms, 108 k-points, 4 steps): 14 s on 16 vCPUs (AMD EPYC).", "r²SCAN single point with band energies (19 atoms, 108 k-points, bands at 69 k-points): 23 s on 16 vCPUs (AMD EPYC).", "Together these used 22 vCPU-minutes."]}}